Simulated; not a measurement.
{"formula": "Ca10Si3O12(SO4)3F2", "space_group": "P-6", "property": "dielectric response", "method": {"name": "r²SCAN perturbation theory, at 0 K", "program": "dft", "known_error": "In our tests against measurements, in r²SCAN, electronic permittivities of main-group and closed-shell compounds were typically 4% too high (65 crystals), and static ones under 20 were 4% off (85, mostly measured at room temperature)."}, "notes": ["The indices and the reflectance, at normal incidence, hold well below the gap and above the vibrations, and the polarisability is by Clausius and Mossotti's relation. A single permittivity is a mean over directions, and the single index and the reflectance follow from the mean electronic permittivity. The principal indices are listed lowest first, and the birefringence is their spread.", "Tensors have x along a and y in the plane of a and b, and a Born tensor is that of the atom at its site's listed position, with a row for each direction of the field. An element's sites are numbered in the structure's order.", "The listed frequencies are harmonic, at Γ and transverse, with each degenerate set given once, and a negative one is imaginary. Stability away from Γ wasn't calculated.", "The static permittivity is for a cell that keeps its shape, so it leaves out any part from a piezoelectric strain.", "The remaining notes are on the crystal's structure and ground state.", "The gap in r²SCAN is typically 20 to 30% too narrow, by our tests."], "caution": "Some of these results are doubtful; see the notes after them.", "values": {"static_permittivity": 10.2, "electronic_permittivity": 2.78, "ionic_permittivity": 7.37, "refractive_index": 1.67, "principal_refractive_indices": [1.665, 1.665, 1.673], "birefringence": 0.007, "reflectance_below_the_gap": 0.063, "electronic_polarisability_Å3_per_formula_unit": 47.2, "static_permittivity_tensor": [[11.2, 0, 0], [0, 11.2, 0], [0, 0, 8.04]], "electronic_permittivity_tensor": [[2.77, 0, 0], [0, 2.77, 0], [0, 0, 2.8]], "born_charges_e": [{"site": "Ca1", "mean": 2.4, "tensor": [[2.31, -0.06, 0], [0.06, 2.31, 0], [0, 0, 2.59]]}, {"site": "Ca2", "mean": 2.39, "tensor": [[2.42, -0.04, 0], [0.04, 2.42, 0], [0, 0, 2.32]]}, {"site": "Ca3", "mean": 2.46, "tensor": [[2.59, -0.17, 0], [-0.12, 2.5, 0], [0, 0, 2.31]]}, {"site": "Ca4", "mean": 2.46, "tensor": [[2.27, 0.09, 0], [0.01, 2.42, 0], [0, 0, 2.69]]}, {"site": "Si", "mean": 2.89, "tensor": [[3.13, -0.18, 0], [-0.34, 2.73, 0], [0, 0, 2.83]]}, {"site": "S", "mean": 3.51, "tensor": [[3.33, 0.03, 0], [0.05, 3.75, 0], [0, 0, 3.46]]}, {"site": "O1", "mean": -1.93, "tensor": [[-1.56, -0.23, 0], [-0.22, -2.62, 0], [0, 0, -1.61]]}, {"site": "O2", "mean": -1.85, "tensor": [[-2.14, 0.25, 0], [0.26, -1.94, 0], [0, 0, -1.46]]}, {"site": "O3", "mean": -1.55, "tensor": [[-2.04, -0.41, 0], [-0.43, -1.45, 0], [0, 0, -1.16]]}, {"site": "O4", "mean": -1.58, "tensor": [[-1.12, -0.23, 0], [-0.31, -2.44, 0], [0, 0, -1.19]]}, {"site": "O5", "mean": -1.88, "tensor": [[-1.52, 0.07, 0.14], [0.11, -1.73, 0.25], [0.18, 0.29, -2.4]]}, {"site": "O6", "mean": -1.5, "tensor": [[-1.11, 0.01, 0.1], [0.05, -1.46, 0.45], [0.03, 0.49, -1.91]]}, {"site": "F1", "mean": -1.31, "tensor": [[-1.57, 0.04, 0], [-0.04, -1.57, 0], [0, 0, -0.79]]}, {"site": "F2", "mean": -1.26, "tensor": [[-1.52, 0.02, 0], [-0.02, -1.52, 0], [0, 0, -0.74]]}], "infrared_active_frequencies_cm-1": [64, 81, 83, 108, 132, 133, 152, 162, 169, 171, 180, 203, 207, 218, 230, 241, 249, 250, 271, 287, 300, 310, 321, 323, 416, 418, 470, 476, 515, 523, 549, 611, 617, 643, 855, 895, 913, 936, 1002, 1106, 1151, 1164], "permittivity_that_each_adds": [0.03, 0.36, 1.51, 0.26, 0.0, 0.07, 0.73, 0.02, 0.01, 0.36, 0.05, 0.24, 0.87, 0.02, 0.17, 0.03, 0.4, 0.27, 0.13, 0.11, 0.25, 0.27, 0.28, 0.19, 0.01, 0.02, 0.0, 0.0, 0.03, 0.09, 0.07, 0.02, 0.02, 0.02, 0.01, 0.12, 0.16, 0.01, 0.0, 0.09, 0.05, 0.03], "other_optical_frequencies_cm-1": [-27, 104, 119, 124, 144, 148, 167, 172, 182, 202, 203, 214, 215, 230, 241, 241, 256, 270, 275, 309, 324, 336, 394, 435, 450, 485, 508, 530, 554, 612, 614, 644, 851, 893, 919, 974, 1001, 1123, 1146, 1191], "highest_polar_longitudinal_frequency_cm-1": 1189}, "structure": {"cell": {"a": 9.408, "c": 6.916}, "sites": [["Ca", "2g", 0, 0, 0.2243], ["Ca", "2h", "1/3", "2/3", 0.227], ["Ca", "3j", 0.4224, 0.0857, 0], ["Ca", "3k", 0.4308, 0.3462, 0.5], ["Si", "3j", 0.056, 0.6959, 0], ["S", "3k", 0.0433, 0.3003, 0.5], ["O", "3j", 0.1928, 0.1606, 0], ["O", "3j", 0.197, 0.453, 0], ["O", "3k", 0.074, 0.8677, 0.5], ["O", "3k", 0.1623, 0.4779, 0.5], ["O", "6l", 0.0014, 0.5788, 0.1922], ["O", "6l", 0.3153, 0.0644, 0.3288], ["F", "1e", "2/3", "1/3", 0], ["F", "1f", "2/3", "1/3", 0.5]], "relaxed_in": "r²SCAN", "starting_structure": "a calculated one from the Materials Project"}, "ground_state": {"method": "r²SCAN", "program": "dft", "energy_above_hull_meV_per_atom": 11, "magnetic_order": "none"}, "notes_on_the_results": {"notes": ["Of the 7.37 that the ions add to the mean permittivity, 1.51 comes from the vibration at 83 cm⁻¹ (kinetic energy 46% Ca and 40% O), 0.87 from that at 207 cm⁻¹ (48% Ca and 40% O) and 0.73 from that at 152 cm⁻¹ (55% Ca and 32% O).", "The lowest optical vibration's kinetic energy is 70% O and 26% Ca, and the highest one's 55% O and 44% S.", "The lowest frequency is too near zero to tell whether the crystal would distort, since for such a vibration a real one under 29 cm⁻¹ can't be told from an imaginary one.", "By site, the lowest vibration's kinetic energy is 34% O6, 13% O5, 12% Ca2, 11% Ca1 and 11% O3."]}, "run_times": {"this_property": ["r²SCAN DFPT Γ-point phonons, permittivity and Born charges with their ground state (42 atoms, 36 k-points, further k-points of its own for the field's response): 3.2 min on 16 vCPUs (AMD EPYC)."]}}